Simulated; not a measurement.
{"material": "amorphous SiO₂/largely crystalline HfO₂ with an oxide layer of 50% Ca and 50% Po", "family": "dipole layers between amorphous silica and largely crystalline hafnia", "design": {"dopant": "Ca", "codopant": "Po", "share": 50}, "added_cations_1e14_per_cm2": {"Ca": 3.63, "Po": 3.63}, "method": "Learned potentials made this structure. NEP89 quenched the two films, and PET-MAD relaxed them, and then, with every mass set to 25 u, melted the middle of the stack at 5000 K, held it at 3200 K for 4.5 ps, cooled it to 1400 K in 9 ps and then to 100 K, and relaxed it. r²SCAN at 500 eV (PAW, Γ point, dipole correction) then relaxed it for up to 12 steps, towards 0.12 eV/Å. Atoms tagged 0 stayed where the potentials put them, and those tagged 2 moved as one body. The undoped stacks' and crystalline oxides' values were calculated beforehand in the DFT code, with the same PAW files. A threshold shift is the vacuum step of a blank, which is the same stack with a layer of HfO₂, less this stack's.", "check_against_measurements": "This method missed its check: for six elements, differences between mean shifts were 0.32 V off, where 0.25 was allowed and predicting no change gives 0.44. That supports a large change's direction, and not its size. The other quantities are unchecked. No measured shift was compared for Ca. No measured shift was compared for Po.", "limits": "There is no silicon channel, gate metal or fixed charge, and the layer was put at the interface by hand. The potentials have no explicit long-range electrostatics. PET-MAD's energies favour large dipoles more than r²SCAN's do, so it probably exaggerates differences between layers. The slab's free faces can set its gap. The melt's height is fixed by an assumed volume for each oxide, which the added thickness mostly repeats.", "note": "This is one small glass. Its step scatters from glass to glass by 0.6 to 1.2 V, depending on the layer, so only the mean of many is a prediction. A state's shares are as the DFT code divides it among the atoms, and another division would give other shares.", "zero_of_the_shifts": "The blank only adds HfO₂ to HfO₂, which should shift nothing, yet its vacuum step lies 0.26 ± 0.05 V from that of the stack with no layer, for an unknown cause. So the zero of these shifts is unsure by about that much, and those from the blank were mostly more negative than the measured ones.", "threshold_shift_of_all_cells_V": {"mean": -0.968, "standard_error": 0.074, "cells": 127, "mean_from_the_stack_with_no_layer": -0.707}, "r2SCAN": {"vacuum_step_hafnia_less_silica_eV": -0.865, "slab_gap_eV": 3.814, "highest_filled_state_shares": {"O": 0.95, "Si": 0.0, "Hf": 0.04, "Po": 0.0, "Ca": 0.0}, "lowest_empty_state_shares": {"O": 0.5, "Si": 0.04, "Hf": 0.02, "Po": 0.42, "Ca": 0.02}, "threshold_shift_V": 0.131, "largest_force_left_eV_per_angstrom": 0.104, "dopants": {"Ca": {"effective_coordination_number": 5.3, "oxygen_bond_angstrom": 2.341, "share_of_its_oxygens_on_Si": 0.26, "share_of_its_oxygens_on_Hf": 0.74}, "Po": {"effective_coordination_number": 3.59, "oxygen_bond_angstrom": 2.067, "share_of_its_oxygens_on_Si": 0.53, "share_of_its_oxygens_on_Hf": 0.27}}, "Si_O_Si_bridges": 40, "oxygens_on_one_Si": 16, "O_O_bonds": 0}, "structure_from_the_learned_potentials": {"cell_angstrom": [10.5, 10.5, 29.0], "elements": "O O Si O O O O O O O Si O O O Si Si O O Si Si O O Si Si O O Si O Si Si O Si Si Si Si Si O Si Si O Si O Si O O O O O Si O O O O O O Si O O O O O O O Si O O Si O O O O O O Hf Hf Hf O O O Hf O O O O O Hf O O O Hf Hf Hf O O O Hf O O O O O Hf O O O O O O O Hf O O O O Hf O Hf O O Hf Hf O O O Hf O O O O O Hf O Hf Hf Hf Hf O Hf O O O Hf O Hf O O O Po O Po Po Ca O Po Ca O Ca O O O Ca O O O", "tags": "10100010110100101111011010000011100011111111101011110000100000100001011122112221211122111112122221211212212122121111121221112222222111121112222111111111111111111111", "positions_angstrom": [[8.344, 8.758, 9.966], [10.096, 2.97, 6.06], [1.065, 9.534, 11.208], [10.276, 7.886, 8.183], [8.275, 9.634, 7.54], [0.673, 5.413, 7.302], [8.71, 5.249, 10.247], [6.567, 9.819, 5.395], [1.159, 6.188, 9.695], [1.006, 0.296, 12.201], [7.968, 6.648, 6.409], [6.234, 6.116, 13.662], [10.433, 0.871, 7.605], [6.603, 4.826, 8.401], [6.322, 6.852, 12.205], [10.237, 1.318, 6.05], [3.708, 2.66, 13.467], [5.698, 4.702, 15.88], [6.428, 5.999, 15.288], [2.008, 5.312, 10.766], [8.426, 7.992, 5.553], [3.855, 1.759, 11.073], [4.447, 1.465, 12.57], [3.906, 7.888, 7.959], [3.222, 6.285, 11.22], [9.047, 0.356, 5.426], [1.273, 0.52, 8.436], [5.052, 3.951, 6.58], [8.095, 9.594, 5.927], [8.754, 8.41, 8.492], [6.184, 7.42, 16.116], [3.716, 7.812, 11.033], [3.247, 2.519, 9.779], [2.573, 0.771, 5.896], [4.541, 2.48, 7.03], [5.128, 10.182, 6.06], [2.471, 8.747, 11.53], [10.187, 9.665, 16.534], [8.704, 8.738, 11.532], [7.803, 7.547, 12.199], [7.1, 4.87, 9.946], [5.088, 7.88, 11.932], [3.426, 2.338, 15.054], [2.781, 4.026, 10.099], [1.031, 4.747, 11.923], [2.347, 10.496, 7.331], [6.066, 1.582, 12.607], [4.578, 6.407, 7.81], [9.066, 3.636, 9.974], [9.901, 2.648, 10.91], [6.232, 5.708, 11.022], [7.457, 3.262, 10.183], [7.896, 7.128, 7.978], [5.435, 1.147, 6.742], [3.135, 2.264, 6.234], [9.962, 4.317, 7.022], [8.306, 10.176, 12.087], [4.354, 2.448, 8.637], [2.32, 7.533, 7.72], [6.473, 6.124, 6.052], [8.878, 5.3, 6.299], [1.109, 0.936, 5.215], [4.08, 8.305, 9.521], [0.96, 6.769, 8.196], [9.624, 3.639, 8.469], [4.681, 8.892, 6.945], [5.628, 5.337, 7.203], [1.892, 1.792, 9.241], [3.78, 10.468, 5.136], [10.327, 8.522, 11.604], [3.98, 9.365, 15.747], [0.987, 9.936, 9.622], [5.808, 5.905, 21.853], [7.063, 2.403, 23.435], [8.492, 4.353, 18.814], [5.887, 2.433, 19.743], [8.531, 5.907, 22.04], [5.809, 2.404, 21.852], [5.771, 0.654, 23.809], [5.943, 9.546, 16.349], [5.769, 7.66, 23.809], [7.314, 2.848, 18.06], [10.126, 2.5, 13.683], [2.494, 7.128, 15.168], [0.516, 4.156, 23.801], [9.648, 7.656, 22.328], [4.32, 5.734, 18.233], [1.752, 5.688, 17.54], [7.058, 4.126, 20.179], [6.193, 2.778, 16.338], [8.549, 0.921, 18.208], [7.065, 9.402, 23.435], [6.684, 9.814, 14.502], [3.284, 2.406, 22.049], [5.812, 9.401, 21.851], [9.646, 4.156, 22.327], [0.517, 0.655, 23.802], [7.13, 0.703, 19.636], [8.533, 9.405, 22.041], [4.513, 4.052, 20.222], [9.747, 2.614, 18.209], [4.395, 7.658, 22.339], [9.293, 8.424, 15.993], [8.213, 7.654, 23.858], [2.958, 4.156, 23.861], [5.046, 7.667, 20.183], [5.77, 4.158, 23.81], [1.822, 4.297, 19.677], [8.21, 4.156, 23.853], [1.808, 9.404, 23.434], [4.705, 2.667, 18.07], [0.516, 7.655, 23.802], [9.598, 0.634, 16.211], [4.69, 9.47, 18.075], [5.618, 5.745, 19.735], [7.185, 8.852, 18.083], [0.755, 2.35, 19.665], [0.559, 5.9, 21.845], [7.167, 5.947, 18.455], [1.809, 5.903, 23.433], [7.065, 5.906, 23.434], [2.959, 3.569, 15.96], [4.666, 0.686, 20.18], [1.851, 2.424, 17.968], [9.646, 0.656, 22.329], [3.281, 9.408, 22.049], [2.957, 0.656, 23.864], [3.282, 5.907, 22.047], [0.556, 2.404, 21.847], [8.212, 0.654, 23.856], [4.397, 0.656, 22.34], [1.774, 0.494, 19.658], [8.13, 7.261, 17.236], [0.589, 9.386, 19.785], [5.85, 9.53, 19.684], [4.398, 4.158, 22.338], [1.759, 7.827, 19.199], [3.124, 4.09, 18.073], [9.674, 6.011, 18.076], [0.558, 9.401, 21.847], [8.529, 2.405, 22.04], [1.81, 2.405, 23.433], [2.956, 7.656, 23.862], [0.697, 6.087, 19.567], [1.272, 9.44, 16.331], [6.918, 0.727, 16.874], [9.87, 4.254, 20.218], [7.685, 0.843, 13.68], [4.753, 1.59, 15.608], [2.53, 9.65, 14.416], [0.762, 6.393, 15.874], [8.864, 4.399, 13.959], [9.929, 7.634, 20.268], [0.962, 2.535, 12.235], [3.371, 7.599, 17.442], [7.541, 2.842, 14.913], [3.301, 0.723, 18.023], [0.278, 4.614, 15.111], [3.967, 0.044, 13.138], [8.042, 5.871, 15.628], [0.499, 2.523, 16.046], [2.221, 1.188, 15.109], [9.782, 0.767, 20.138], [9.858, 9.655, 18.162]]}, "structure_after_r2SCAN": {"cell_angstrom": [10.5, 10.5, 29.0], "elements": "O O Si O O O O O O O Si O O O Si Si O O Si Si O O Si Si O O Si O Si Si O Si Si Si Si Si O Si Si O Si O Si O O O O O Si O O O O O O Si O O O O O O O Si O O Si O O O O O O Hf Hf Hf O O O Hf O O O O O Hf O O O Hf Hf Hf O O O Hf O O O O O Hf O O O O O O O Hf O O O O Hf O Hf O O Hf Hf O O O Hf O O O O O Hf O Hf Hf Hf Hf O Hf O O O Hf O Hf O O O Po O Po Po Ca O Po Ca O Ca O O O Ca O O O", "tags": "10100010110100101111011010000011100011111111101011110000100000100001011122112221211122111112122221211212212122121111121221112222222111121112222111111111111111111111", "positions_angstrom": [[8.395, 8.832, 9.96], [10.096, 2.97, 6.06], [1.09, 9.65, 11.245], [10.276, 7.886, 8.183], [8.275, 9.634, 7.54], [0.673, 5.413, 7.302], [8.741, 5.332, 10.184], [6.567, 9.819, 5.395], [1.142, 6.252, 9.713], [1.015, 0.448, 12.192], [7.968, 6.648, 6.409], [6.284, 6.372, 13.655], [10.433, 0.871, 7.605], [6.603, 4.826, 8.401], [6.366, 7.018, 12.163], [10.237, 1.318, 6.05], [3.774, 2.992, 13.379], [5.788, 5.223, 15.941], [6.505, 6.495, 15.284], [2.063, 5.405, 10.732], [8.426, 7.992, 5.553], [3.654, 1.917, 11.05], [4.396, 1.737, 12.484], [3.906, 7.888, 7.959], [3.264, 6.392, 11.182], [9.047, 0.356, 5.426], [1.273, 0.52, 8.436], [5.052, 3.951, 6.58], [8.095, 9.594, 5.927], [8.754, 8.41, 8.492], [6.287, 8.002, 15.951], [3.73, 7.93, 11.026], [3.169, 2.614, 9.69], [2.573, 0.771, 5.896], [4.541, 2.48, 7.03], [5.128, 10.182, 6.06], [2.51, 8.874, 11.566], [10.189, 10.264, 16.493], [8.74, 8.899, 11.533], [7.857, 7.676, 12.179], [7.125, 4.951, 9.941], [5.126, 8.028, 11.877], [3.41, 2.76, 14.966], [2.767, 4.149, 9.959], [1.154, 4.835, 11.934], [2.347, 10.496, 7.331], [5.993, 1.881, 12.323], [4.578, 6.407, 7.81], [9.085, 3.707, 9.974], [9.958, 2.772, 10.926], [6.29, 5.83, 11.015], [7.484, 3.353, 10.242], [7.896, 7.128, 7.978], [5.435, 1.147, 6.742], [3.135, 2.264, 6.234], [9.962, 4.317, 7.022], [8.333, 10.316, 12.102], [4.354, 2.448, 8.637], [2.32, 7.533, 7.72], [6.473, 6.124, 6.052], [8.878, 5.3, 6.299], [1.109, 0.936, 5.215], [4.067, 8.378, 9.497], [0.96, 6.769, 8.196], [9.624, 3.639, 8.469], [4.681, 8.892, 6.945], [5.628, 5.337, 7.203], [1.837, 1.87, 9.149], [3.78, 10.468, 5.136], [10.357, 8.645, 11.662], [3.995, 9.683, 15.583], [1.015, 9.973, 9.642], [5.743, 6.623, 21.724], [6.998, 3.121, 23.305], [8.444, 5.033, 18.663], [5.867, 3.114, 19.627], [8.466, 6.625, 21.91], [5.744, 3.121, 21.723], [5.706, 1.372, 23.68], [5.892, 10.156, 16.226], [5.704, 8.378, 23.68], [7.315, 3.476, 17.922], [10.087, 2.919, 13.687], [2.316, 7.71, 14.843], [0.451, 4.873, 23.672], [9.582, 8.373, 22.198], [4.294, 6.451, 18.085], [1.749, 6.357, 17.342], [7.018, 4.809, 20.029], [6.158, 3.235, 16.239], [8.556, 1.604, 18.124], [7.0, 10.12, 23.305], [6.739, 10.507, 14.446], [3.218, 3.124, 21.919], [5.746, 10.118, 21.722], [9.58, 4.873, 22.197], [0.452, 1.372, 23.672], [7.079, 1.374, 19.518], [8.468, 10.122, 21.911], [4.463, 4.76, 20.064], [9.744, 3.322, 18.074], [4.33, 8.376, 22.21], [9.296, 9.067, 15.857], [8.147, 8.371, 23.728], [2.892, 4.873, 23.732], [4.97, 8.37, 20.048], [5.704, 4.875, 23.68], [1.79, 5.015, 19.546], [8.145, 4.873, 23.724], [1.743, 10.122, 23.305], [4.702, 3.33, 17.95], [0.45, 8.373, 23.672], [9.672, 1.264, 16.205], [4.627, 10.184, 17.937], [5.574, 6.455, 19.6], [7.085, 9.466, 17.977], [0.709, 3.078, 19.548], [0.494, 6.617, 21.716], [7.155, 6.66, 18.373], [1.744, 6.621, 23.304], [6.999, 6.623, 23.305], [3.019, 4.068, 15.803], [4.607, 1.393, 20.049], [1.855, 3.134, 17.893], [9.581, 1.374, 22.199], [3.216, 10.126, 21.919], [2.891, 1.374, 23.734], [3.216, 6.625, 21.918], [0.49, 3.121, 21.717], [8.147, 1.372, 23.727], [4.332, 1.374, 22.211], [1.684, 1.19, 19.55], [8.139, 7.95, 17.158], [0.54, 10.055, 19.676], [5.789, 10.221, 19.554], [4.332, 4.875, 22.208], [1.719, 8.492, 19.149], [3.135, 4.784, 17.953], [9.669, 6.682, 17.97], [0.493, 10.118, 21.717], [8.464, 3.122, 21.911], [1.745, 3.122, 23.304], [2.89, 8.373, 23.733], [0.64, 6.767, 19.482], [1.278, 9.959, 16.372], [6.915, 1.316, 16.816], [9.813, 4.956, 20.084], [7.665, 1.365, 13.375], [4.677, 1.967, 15.629], [2.482, 10.027, 14.369], [0.674, 6.953, 15.708], [8.819, 4.862, 13.912], [9.856, 8.331, 20.145], [0.954, 2.723, 12.307], [3.249, 8.304, 17.395], [7.382, 3.225, 14.66], [3.285, 1.435, 18.019], [0.275, 5.162, 14.977], [3.966, 0.335, 13.116], [8.118, 6.382, 15.619], [0.552, 3.117, 15.972], [2.15, 1.693, 14.966], [9.713, 1.478, 19.986], [9.746, 10.202, 18.092]]}, "run_times": ["melt and quench of 2 cells with the learned potential PET-MAD, 64 runs (164 atoms): 1,978 to 8,835 s each on 4 vCPUs (AMD EPYC, Intel Xeon).", "r²SCAN relaxation, 127 runs (164 atoms): 495 to 2,556 s each on 16 vCPUs (AMD EPYC, Intel Xeon).", "HSE06 single point, 4 runs (164 atoms): 1,406 to 2,789 s each on 16 vCPUs (Intel Xeon)."]}